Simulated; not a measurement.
{"material": "amorphous SiO₂/largely crystalline HfO₂ with an oxide layer of 50% Cs and 50% Gd", "family": "dipole layers between amorphous silica and largely crystalline hafnia", "design": {"dopant": "Gd", "codopant": "Cs", "share": 50}, "added_cations_1e14_per_cm2": {"Cs": 3.63, "Gd": 3.63}, "method": "Learned potentials made this structure. NEP89 quenched the two films, and PET-MAD relaxed them, and then, with every mass set to 25 u, melted the middle of the stack at 5000 K, held it at 3200 K for 4.5 ps, cooled it to 1400 K in 9 ps and then to 100 K, and relaxed it. r²SCAN in VASP at 420 eV (PAW, Γ point, dipole correction) then relaxed it for up to 12 steps, towards 0.12 eV/Å. Atoms tagged 0 stayed where the potentials put them, and those tagged 2 moved as one body. A threshold shift is the vacuum step of a blank, which is the same stack with a layer of HfO₂, less this stack's. The learned potential is poor for open 4f shells, so it melted Y in place of Gd, and only the DFT relaxation tells the two apart. There Gd is trivalent, with its 4f electrons held in the core, so their levels are left out of the gap. Our DFT code has no PAW file of Eu, Gd or Yb with 4f in the core, so VASP calculated these cells. The undoped ones are our DFT code's.", "check_against_measurements": "This method missed its check: for six elements, differences between mean shifts were 0.32 V off, where 0.25 was allowed and predicting no change gives 0.44. That supports a large change's direction, and not its size. The other quantities are unchecked. No measured shift was compared for Cs. Measured with Gd alone, in other stacks: about −0.35 V from a cap of unknown dose, though +0.11 V without the gate's silicon overlayer (Caraveo-Frescas et al., Applied Physics Letters, 2012).", "limits": "There is no silicon channel, gate metal or fixed charge, and the layer was put at the interface by hand. The potentials have no explicit long-range electrostatics. PET-MAD's energies favour large dipoles more than r²SCAN's do, so it probably exaggerates differences between layers. The slab's free faces can set its gap. The melt's height is fixed by an assumed volume for each oxide, which the added thickness mostly repeats.", "note": "This is one small glass. Its step scatters from glass to glass by 0.6 to 1.2 V, depending on the layer, so only the mean of many is a prediction. A state's shares are of its weight inside VASP's PAW spheres, and another division would give other shares.", "zero_of_the_shifts": "The blank only adds HfO₂ to HfO₂, which should shift nothing, yet its vacuum step lies 0.26 ± 0.05 V from that of the stack with no layer, for an unknown cause. So the zero of these shifts is unsure by about that much, and those from the blank were mostly more negative than the measured ones.", "threshold_shift_of_all_cells_V": {"mean": -1.103, "standard_error": 0.09, "cells": 126, "mean_from_the_stack_with_no_layer": -0.842}, "r2SCAN": {"vacuum_step_hafnia_less_silica_eV": -1.183, "slab_gap_eV": 4.314, "highest_filled_state_shares": {"O": 0.92, "Si": 0.0, "Hf": 0.04, "Cs": 0.0, "Gd": 0.04}, "lowest_empty_state_shares": {"O": 0.14, "Si": 0.0, "Hf": 0.86, "Cs": 0.0, "Gd": 0.0}, "threshold_shift_V": -0.279, "largest_force_left_eV_per_angstrom": 0.22, "dopants": {"Cs": {"effective_coordination_number": 7.17, "oxygen_bond_angstrom": 3.22, "share_of_its_oxygens_on_Si": 0.46, "share_of_its_oxygens_on_Hf": 0.54}, "Gd": {"effective_coordination_number": 4.65, "oxygen_bond_angstrom": 2.239, "share_of_its_oxygens_on_Si": 0.33, "share_of_its_oxygens_on_Hf": 0.67}}, "Si_O_Si_bridges": 45, "oxygens_on_one_Si": 6, "O_O_bonds": 0}, "structure_from_the_learned_potentials": {"cell_angstrom": [10.5, 10.5, 30.0], "elements": "O Si O O O O O O O O O O O Si Si Si O O Si Si O O O O Si Si O Si Si O Si O Si O O O O Si O Si Si O O O Si O O O O O Si O O O O O O O Si O Si O Si O O Si Si Si Si O O O Hf O O Hf Hf O O O O O O O O O O O O Hf O O O Hf O Hf O O O O O O Hf O Hf O O Hf Hf Hf O O Hf O O O Hf Hf O O O O Hf O Hf Hf O Hf O Hf O Hf O O Hf Hf O O O Hf O O O Hf O O Cs Cs Gd Cs O O O Cs Gd O O Gd O Gd", "tags": "0110011100010000110011011111000110010011100000101001011000011110001100111112112222211121222111121121222111221121222211221121212211222112221112121111111111111111", "positions_angstrom": [[9.02, 7.674, 6.131], [8.372, 7.515, 12.17], [3.166, 6.494, 10.798], [6.569, 7.898, 8.741], [5.704, 0.952, 7.782], [2.714, 0.294, 12.826], [8.943, 6.058, 11.871], [2.734, 1.853, 9.436], [7.184, 9.766, 6.193], [5.627, 4.313, 5.565], [6.888, 3.154, 7.45], [9.715, 4.256, 10.136], [9.786, 10.264, 6.09], [10.114, 6.482, 6.469], [3.222, 9.884, 6.411], [6.782, 3.162, 5.821], [1.074, 2.001, 14.118], [3.557, 2.658, 13.862], [4.653, 4.762, 6.83], [9.652, 3.538, 6.105], [5.759, 6.167, 10.484], [0.661, 6.311, 10.599], [3.261, 10.345, 7.963], [6.092, 2.806, 9.756], [5.921, 5.869, 12.056], [2.027, 6.073, 9.761], [2.042, 9.968, 10.363], [2.34, 1.822, 13.172], [9.175, 4.836, 8.727], [6.327, 1.685, 5.331], [5.993, 0.391, 6.259], [6.979, 10.287, 10.106], [3.124, 9.822, 11.601], [0.166, 2.249, 5.964], [3.303, 5.57, 6.406], [0.134, 4.351, 12.611], [5.41, 5.811, 7.796], [2.508, 6.942, 6.823], [3.189, 8.434, 12.396], [5.636, 3.076, 11.279], [7.649, 8.94, 9.432], [2.224, 7.022, 8.416], [3.272, 8.268, 6.331], [9.987, 6.098, 8.061], [8.67, 9.215, 6.621], [1.891, 0.118, 5.79], [8.349, 8.246, 10.716], [4.352, 3.371, 7.667], [6.557, 9.808, 12.733], [10.084, 5.055, 5.659], [0.534, 0.724, 6.493], [6.355, 4.276, 12.13], [1.067, 7.062, 6.112], [4.544, 10.232, 10.967], [4.569, 6.124, 12.888], [8.748, 9.251, 8.243], [8.274, 3.358, 5.25], [9.363, 3.619, 7.689], [5.638, 2.512, 8.256], [4.104, 3.516, 11.094], [6.058, 0.076, 11.453], [2.067, 6.278, 13.382], [10.202, 5.222, 11.374], [4.597, 10.316, 5.691], [0.81, 0.624, 8.123], [6.348, 6.304, 8.996], [2.684, 3.12, 10.427], [3.171, 6.809, 12.391], [2.168, 0.381, 9.012], [7.698, 5.417, 8.991], [6.889, 6.986, 12.758], [2.143, 4.426, 9.606], [9.046, 4.757, 20.476], [8.993, 9.093, 18.979], [7.202, 8.983, 21.003], [1.957, 0.888, 24.318], [1.769, 10.231, 20.6], [5.831, 6.62, 19.543], [3.706, 7.286, 24.75], [3.706, 10.093, 24.69], [7.205, 10.095, 24.698], [7.208, 2.037, 24.748], [3.706, 4.844, 24.695], [8.668, 3.716, 18.878], [0.111, 0.863, 20.489], [0.17, 7.115, 17.404], [8.946, 4.891, 22.742], [0.886, 4.637, 16.043], [8.955, 7.612, 22.934], [8.956, 0.89, 24.32], [5.455, 10.139, 22.736], [5.68, 10.294, 15.71], [2.246, 4.0, 18.758], [5.616, 10.34, 20.659], [0.111, 8.832, 21.128], [1.957, 6.138, 24.322], [3.474, 6.128, 20.524], [7.162, 3.994, 21.001], [8.945, 10.139, 22.736], [6.039, 1.665, 11.97], [7.204, 4.846, 24.704], [5.455, 4.89, 22.741], [5.458, 0.889, 24.322], [8.705, 6.586, 19.742], [5.253, 5.011, 20.576], [3.793, 9.271, 21.009], [3.706, 2.034, 24.748], [0.207, 3.475, 23.222], [7.047, 2.481, 19.212], [2.009, 4.701, 20.652], [1.954, 4.886, 22.74], [8.401, 10.333, 15.705], [3.708, 8.724, 23.219], [1.957, 2.36, 22.93], [5.456, 7.611, 22.937], [1.954, 10.135, 22.735], [1.516, 5.629, 17.593], [8.897, 10.474, 20.554], [0.204, 10.094, 24.688], [0.207, 7.286, 24.748], [2.618, 1.147, 19.595], [7.274, 1.181, 20.963], [0.207, 8.723, 23.218], [1.789, 8.822, 19.126], [7.206, 3.48, 23.225], [0.002, 7.8, 19.265], [7.208, 7.288, 24.75], [3.707, 3.475, 23.222], [8.204, 0.878, 18.704], [7.155, 10.48, 17.155], [0.208, 2.035, 24.747], [8.955, 6.14, 24.325], [5.459, 2.362, 22.936], [0.723, 5.914, 19.662], [7.258, 7.914, 19.017], [5.457, 6.139, 24.326], [8.956, 2.363, 22.934], [0.205, 4.844, 24.693], [5.4, 3.876, 18.948], [3.724, 2.535, 18.78], [3.725, 3.581, 21.066], [1.956, 7.609, 22.932], [3.109, 6.668, 17.442], [7.206, 8.729, 23.222], [0.21, 3.79, 21.136], [5.715, 9.327, 18.87], [0.298, 1.69, 17.262], [0.941, 8.767, 14.981], [4.985, 1.787, 15.507], [8.347, 5.245, 16.28], [7.22, 8.188, 17.036], [5.26, 1.387, 19.491], [8.971, 8.339, 13.382], [9.389, 1.504, 12.086], [7.166, 8.946, 14.588], [1.892, 2.566, 11.734], [3.525, 2.117, 16.913], [3.855, 7.815, 19.108], [6.558, 2.003, 17.103], [1.624, 4.278, 14.129]]}, "structure_after_r2SCAN": {"cell_angstrom": [10.5, 10.5, 30.0], "elements": "O Si O O O O O O O O O O O Si Si Si O O Si Si O O O O Si Si O Si Si O Si O Si O O O O Si O Si Si O O O Si O O O O O Si O O O O O O O Si O Si O Si O O Si Si Si Si O O O Hf O O Hf Hf O O O O O O O O O O O O Hf O O O Hf O Hf O O O O O O Hf O Hf O O Hf Hf Hf O O Hf O O O Hf Hf O O O O Hf O Hf Hf O Hf O Hf O Hf O O Hf Hf O O O Hf O O O Hf O O Cs Cs Gd Cs O O O Cs Gd O O Gd O Gd", "tags": "0110011100010000110011011111000110010011100000101001011000011110001100111112112222211121222111121121222111221121222211221121212211222112221112121111111111111111", "positions_angstrom": [[9.02, 7.674, 6.131], [8.304, 7.576, 12.23], [3.116, 6.504, 10.829], [6.569, 7.898, 8.741], [5.704, 0.952, 7.782], [2.718, 0.45, 12.758], [9.053, 6.17, 12.042], [2.763, 1.87, 9.312], [7.184, 9.766, 6.193], [5.627, 4.313, 5.565], [6.888, 3.154, 7.45], [9.67, 4.325, 10.178], [9.786, 10.264, 6.09], [10.114, 6.482, 6.469], [3.222, 9.884, 6.411], [6.782, 3.162, 5.821], [0.95, 2.066, 14.005], [3.328, 2.944, 13.554], [4.653, 4.762, 6.83], [9.652, 3.538, 6.105], [5.712, 6.138, 10.461], [0.634, 6.376, 10.555], [3.261, 10.345, 7.963], [6.07, 2.828, 9.758], [5.838, 5.869, 12.04], [2.007, 6.099, 9.752], [1.963, 10.007, 10.368], [2.157, 1.969, 12.974], [9.175, 4.836, 8.727], [6.327, 1.685, 5.331], [5.993, 0.391, 6.259], [6.952, 10.304, 10.064], [3.074, 9.898, 11.583], [0.166, 2.249, 5.964], [3.303, 5.57, 6.406], [0.27, 4.387, 12.551], [5.41, 5.811, 7.796], [2.508, 6.942, 6.823], [3.13, 8.512, 12.383], [5.52, 3.07, 11.257], [7.645, 8.943, 9.435], [2.224, 7.022, 8.416], [3.272, 8.268, 6.331], [9.987, 6.098, 8.061], [8.67, 9.215, 6.621], [1.891, 0.118, 5.79], [8.305, 8.239, 10.737], [4.352, 3.371, 7.667], [6.382, 9.732, 12.622], [10.084, 5.055, 5.659], [0.534, 0.724, 6.493], [6.214, 4.256, 12.152], [1.067, 7.062, 6.112], [4.461, 10.249, 10.845], [4.51, 6.18, 12.896], [8.748, 9.251, 8.243], [8.274, 3.358, 5.25], [9.363, 3.619, 7.689], [5.638, 2.512, 8.256], [4.0, 3.508, 11.004], [5.965, 0.071, 11.367], [2.006, 6.391, 13.422], [10.224, 5.305, 11.392], [4.597, 10.316, 5.691], [0.81, 0.624, 8.123], [6.348, 6.304, 8.996], [2.598, 3.129, 10.293], [3.113, 6.878, 12.412], [2.168, 0.381, 9.012], [7.698, 5.417, 8.991], [6.856, 6.92, 12.73], [2.089, 4.466, 9.508], [8.402, 5.556, 20.166], [8.311, 9.916, 18.595], [6.59, 9.76, 20.692], [1.323, 1.714, 23.954], [1.163, 11.018, 20.229], [5.199, 7.365, 19.229], [3.072, 8.113, 24.386], [3.072, 10.92, 24.327], [6.571, 10.922, 24.334], [6.574, 2.863, 24.385], [3.073, 5.67, 24.332], [8.006, 4.571, 18.55], [-0.468, 1.656, 20.193], [-0.507, 7.823, 17.051], [8.313, 5.717, 22.378], [0.284, 5.162, 15.872], [8.321, 8.438, 22.571], [8.322, 1.716, 23.957], [4.821, 10.965, 22.373], [5.421, 10.845, 15.552], [1.632, 4.769, 18.441], [5.01, 11.129, 20.298], [-0.528, 9.638, 20.744], [1.323, 6.965, 23.959], [2.864, 6.904, 20.156], [6.529, 4.768, 20.677], [8.312, 10.966, 22.373], [5.91, 1.648, 11.935], [6.57, 5.673, 24.34], [4.822, 5.717, 22.378], [4.824, 1.715, 23.958], [8.15, 7.412, 19.52], [4.622, 5.759, 20.232], [3.168, 10.068, 20.632], [3.072, 2.861, 24.384], [-0.427, 4.301, 22.859], [6.467, 3.249, 18.886], [1.381, 5.51, 20.304], [1.32, 5.712, 22.376], [8.138, 10.922, 15.609], [3.074, 9.55, 22.856], [1.323, 3.186, 22.567], [4.823, 8.438, 22.573], [1.32, 10.961, 22.372], [0.853, 6.358, 17.284], [8.321, 11.265, 20.234], [-0.43, 10.92, 24.324], [-0.427, 8.113, 24.384], [2.012, 1.883, 19.144], [6.641, 1.939, 20.606], [-0.427, 9.55, 22.855], [1.136, 9.628, 18.736], [6.573, 4.306, 22.862], [-0.636, 8.607, 18.865], [6.574, 8.114, 24.387], [3.073, 4.302, 22.858], [7.786, 1.764, 18.457], [6.843, 11.127, 17.006], [-0.426, 2.861, 24.384], [8.321, 6.967, 23.962], [4.825, 3.188, 22.573], [0.172, 6.776, 19.314], [6.652, 8.608, 18.785], [4.824, 6.966, 23.963], [8.323, 3.19, 22.571], [-0.429, 5.671, 24.33], [4.792, 4.642, 18.603], [3.12, 3.332, 18.42], [3.089, 4.374, 20.716], [1.322, 8.435, 22.569], [2.426, 7.428, 17.041], [6.572, 9.555, 22.859], [-0.424, 4.626, 20.781], [5.221, 10.11, 18.53], [-0.204, 2.276, 16.994], [0.898, 9.171, 14.737], [4.667, 2.313, 15.277], [7.859, 5.743, 15.781], [6.755, 8.72, 16.823], [4.645, 2.169, 19.127], [8.796, 8.481, 13.442], [9.213, 1.709, 12.034], [7.042, 9.315, 14.635], [1.686, 2.492, 11.474], [3.053, 3.059, 16.498], [3.229, 8.576, 18.716], [6.163, 2.665, 16.844], [1.529, 4.427, 14.293]]}, "run_times": ["melt and quench of 2 cells with the learned potential PET-MAD, 64 runs (160 atoms): 2,176 to 5,678 s each on 4 vCPUs (AMD EPYC, Intel Xeon).", "r²SCAN relaxation in VASP, 126 runs (160 atoms): 1,190 to 7,216 s each on 16 vCPUs (AMD EPYC, Intel Xeon).", "HSE06 single point in VASP, 4 runs (160 atoms): 1,273 to 1,780 s each on 16 vCPUs (AMD EPYC, Intel Xeon)."]}